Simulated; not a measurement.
{"material": "amorphous Sc₀.₈Ta₀.₂O₁.₇ on GaN", "family": "amorphous insulators on GaN and silicon carbide", "design": {"channel": "GaN", "host": "Sc", "guest": "Ta", "share": 0.2, "nitrogen": 0}, "what": "one periodic stack of amorphous Sc₀.₈Ta₀.₂O₁.₇ and GaN(0001), with two interfaces", "formula": "Ga120Sc32Ta8H18N120O77", "method": "Quenched from the melt with the learned potential PET-MAD, and partly relaxed in r²SCAN with the channel's inner planes held. The barriers use this stack's line-up, HSE06 edges for the channel, and dielectric-dependent PBE0 edges for the vibrating glass. The channel is two mirrored halves, whose backs are capped with hydrogen and face each other across a gap.", "check_against_measurements": {"summary": "Barriers for holes were compared with 18 photoemission values from three groups, mostly of simple oxides on GaN. A change of insulator within one group's values was 0.63 eV off, against 1.03 eV for predicting no change, but among the metal oxides alone it was hardly better than predicting no change. Barriers for electrons failed the same check (1.6 eV off, no better than no change), and oxynitrides, the interface's own dipole and the other properties are unchecked.", "properties": {"barrier for holes": {"bar": "missed, with an error in a change of 0.63 eV, where 0.5 was allowed and predicting no change gives 1.03", "least_change_taken_as_resolved": "0.65 eV"}}, "failed": {"barrier for electrons": "an error in a change of 1.63 eV, against a bar of 0.50 and 1.60 for predicting no change"}}, "known_limit": "Against 12 measured cases on GaN and SiC, ten of this method's conduction edges were within about 0.8 eV, as often high as low. MgO's was about 3 eV too low, and that of an oxide of Al and Ti 1.5 eV too high. So a change in the barrier for electrons between insulators was no better than predicting none.", "caveats": ["By our own rule, a cell is partly crystallised if its cations' strongest Bragg peak is over half a perfect crystal's. Glassy ones have 0.15 to 0.4 of it, and some lie between.", "The hybrid's gaps of these glasses can miss those of real films by about 2 eV either way. Silica's is 9.9 eV against a measured 8.9 (Afanas'ev and Stesmans, 2000), and MgO's barriers on GaN are 2.3 eV for holes and 0.1 for electrons, against a measured 1.2 and 2.8 (Supardan and colleagues, 2019)."], "quench_ps": 13.8, "partly_crystallised": false, "strongest_bragg_peak_of_the_cations": 0.406, "barriers_ev": {"electrons": 1.788, "holes": 0.833}, "r2scan_gap_at_one_k_point_ev": 2.389, "largest_force_left_ev_angstrom": 0.075, "structure_from_learned_potential": {"lattice_angstrom": [[9.567, 5.524, 0.0], [-9.567, 5.524, 0.0], [0.0, 0.0, 47.245]], "sites_fractional": [["Ga", 0.0028, 0.4995, 0.5932], ["Ga", 0.1661, 0.8315, 0.5945], ["Ga", 0.0001, 0.9999, 0.5938], ["Ga", 0.1663, 0.3326, 0.5937], ["Ga", 0.3372, 0.6662, 0.5949], ["Ga", 0.3326, 0.1631, 0.5924], ["Ga", 0.5028, 0.5, 0.5922], ["Ga", 0.6659, 0.8313, 0.5945], ["Ga", 0.5004, 0.9992, 0.5955], ["Ga", 0.6663, 0.3295, 0.5933], ["Ga", 0.8341, 0.6655, 0.5927], ["Ga", 0.833, 0.1647, 0.5939], ["N", 0.1701, 0.6663, 0.5811], ["N", 0.3323, 0.9964, 0.5803], ["N", 0.1674, 0.1669, 0.5799], ["N", 0.3345, 0.4991, 0.5804], ["N", 0.5, 0.8331, 0.581], ["N", 0.5008, 0.3311, 0.58], ["N", 0.6685, 0.6668, 0.5798], ["N", 0.8318, 0.9976, 0.5808], ["N", 0.6671, 0.1647, 0.5803], ["N", 0.8341, 0.4972, 0.5802], ["N", 0.9997, 0.8326, 0.5803], ["N", 0.0006, 0.3322, 0.5801], ["Ga", 0.1677, 0.667, 0.5393], ["Ga", 0.3334, 0.9991, 0.5391], ["Ga", 0.1667, 0.1669, 0.5388], ["Ga", 0.3331, 0.5, 0.539], ["Ga", 0.4999, 0.8335, 0.5395], ["Ga", 0.5002, 0.3329, 0.5386], ["Ga", 0.6672, 0.6672, 0.5387], ["Ga", 0.833, 0.9995, 0.5392], ["Ga", 0.6665, 0.166, 0.5391], ["Ga", 0.8334, 0.4994, 0.5388], ["Ga", 0.0003, 0.8335, 0.539], ["Ga", 0.0, 0.333, 0.5389], ["N", 0.0, 0.5, 0.5254], ["N", 0.1667, 0.8333, 0.5254], ["N", 0.0, 0.0, 0.5254], ["N", 0.1667, 0.3333, 0.5254], ["N", 0.3333, 0.6667, 0.5254], ["N", 0.3333, 0.1667, 0.5254], ["N", 0.5, 0.5, 0.5254], ["N", 0.6667, 0.8333, 0.5254], ["N", 0.5, 0.0, 0.5254], ["N", 0.6667, 0.3333, 0.5254], ["N", 0.8333, 0.6667, 0.5254], ["N", 0.8333, 0.1667, 0.5254], ["Ga", 0.0, 0.5, 0.4839], ["Ga", 0.1667, 0.8333, 0.4839], ["Ga", 0.0, 0.0, 0.4839], ["Ga", 0.1667, 0.3333, 0.4839], ["Ga", 0.3333, 0.6667, 0.4839], ["Ga", 0.3333, 0.1667, 0.4839], ["Ga", 0.5, 0.5, 0.4839], ["Ga", 0.6667, 0.8333, 0.4839], ["Ga", 0.5, 0.0, 0.4839], ["Ga", 0.6667, 0.3333, 0.4839], ["Ga", 0.8333, 0.6667, 0.4839], ["Ga", 0.8333, 0.1667, 0.4839], ["N", 0.1667, 0.6667, 0.4704], ["N", 0.3333, 1.0, 0.4704], ["N", 0.1667, 0.1667, 0.4704], ["N", 0.3333, 0.5, 0.4704], ["N", 0.5, 0.8333, 0.4704], ["N", 0.5, 0.3333, 0.4704], ["N", 0.6667, 0.6667, 0.4704], ["N", 0.8333, 1.0, 0.4704], ["N", 0.6667, 0.1667, 0.4704], ["N", 0.8333, 0.5, 0.4704], ["N", 0.0, 0.8333, 0.4704], ["N", 1.0, 0.3333, 0.4704], ["Ga", 0.1667, 0.6667, 0.429], ["Ga", 0.3333, 1.0, 0.429], ["Ga", 0.1667, 0.1667, 0.429], ["Ga", 0.3333, 0.5, 0.429], ["Ga", 0.5, 0.8333, 0.429], ["Ga", 0.5, 0.3333, 0.429], ["Ga", 0.6667, 0.6667, 0.429], ["Ga", 0.8333, 1.0, 0.429], ["Ga", 0.6667, 0.1667, 0.429], ["Ga", 0.8333, 0.5, 0.429], ["Ga", 0.0, 0.8333, 0.429], ["Ga", 1.0, 0.3333, 0.429], ["N", 0.0, 0.5, 0.4154], ["N", 0.1667, 0.8333, 0.4154], ["N", 0.0, 0.0, 0.4154], ["N", 0.1667, 0.3333, 0.4154], ["N", 0.3333, 0.6667, 0.4154], ["N", 0.3333, 0.1667, 0.4154], ["N", 0.5, 0.5, 0.4154], ["N", 0.6667, 0.8333, 0.4154], ["N", 0.5, 0.0, 0.4154], ["N", 0.6667, 0.3333, 0.4154], ["N", 0.8333, 0.6667, 0.4154], ["N", 0.8333, 0.1667, 0.4154], ["Ga", 0.0, 0.5, 0.374], ["Ga", 0.1667, 0.8333, 0.374], ["Ga", 0.0, 0.0, 0.374], ["Ga", 0.1667, 0.3333, 0.374], ["Ga", 0.3333, 0.6667, 0.374], ["Ga", 0.3333, 0.1667, 0.374], ["Ga", 0.5, 0.5, 0.374], ["Ga", 0.6667, 0.8333, 0.374], ["Ga", 0.5, 0.0, 0.374], ["Ga", 0.6667, 0.3333, 0.374], ["Ga", 0.8333, 0.6667, 0.374], ["Ga", 0.8333, 0.1667, 0.374], ["N", 0.1667, 0.6667, 0.3604], ["N", 0.3333, 1.0, 0.3604], ["N", 0.1667, 0.1667, 0.3604], ["N", 0.3333, 0.5, 0.3604], ["N", 0.5, 0.8333, 0.3604], ["N", 0.5, 0.3333, 0.3604], ["N", 0.6667, 0.6667, 0.3604], ["N", 0.8333, 1.0, 0.3604], ["N", 0.6667, 0.1667, 0.3604], ["N", 0.8333, 0.5, 0.3604], ["N", 0.0, 0.8333, 0.3604], ["N", 1.0, 0.3333, 0.3604], ["H", 0.3333, 1.0, 0.3388], ["H", 0.1667, 0.1667, 0.3388], ["H", 0.3333, 0.5, 0.3388], ["H", 0.5, 0.8333, 0.3388], ["H", 0.6667, 0.6667, 0.3388], ["H", 0.6667, 0.1667, 0.3388], ["H", 0.8333, 0.5, 0.3388], ["H", 0.0, 0.8333, 0.3388], ["H", 1.0, 0.3333, 0.3388], ["Ga", 0.0054, 0.5028, 0.9999], ["Ga", 0.1681, 0.8361, 0.9986], ["Ga", 0.001, 0.0019, 0.0012], ["Ga", 0.1701, 0.3371, 0.9999], ["Ga", 0.3348, 0.6672, 0.9988], ["Ga", 0.3389, 0.1709, 0.0006], ["Ga", 0.5065, 0.503, 0.9995], ["Ga", 0.6701, 0.8353, 0.001], ["Ga", 0.5005, 0.0021, 0.9994], ["Ga", 0.6685, 0.3337, 0.0005], ["Ga", 0.8363, 0.6646, 0.0033], ["Ga", 0.8342, 0.1691, 0.9989], ["N", 0.1697, 0.6702, 0.013], ["N", 0.3335, 0.0015, 0.0136], ["N", 0.1703, 0.1705, 0.0134], ["N", 0.338, 0.5027, 0.0127], ["N", 0.5011, 0.8341, 0.0124], ["N", 0.5054, 0.3384, 0.0142], ["N", 0.6688, 0.6683, 0.0145], ["N", 0.8343, 0.0033, 0.0136], ["N", 0.6677, 0.1657, 0.0136], ["N", 0.8377, 0.4973, 0.0142], ["N", 0.0025, 0.8351, 0.0138], ["N", 0.0033, 0.335, 0.0133], ["Ga", 0.1671, 0.6674, 0.0545], ["Ga", 0.3333, 1.0, 0.0547], ["Ga", 0.1676, 0.1676, 0.0549], ["Ga", 0.3342, 0.5005, 0.0545], ["Ga", 0.4998, 0.8334, 0.0544], ["Ga", 0.501, 0.3344, 0.0551], ["Ga", 0.6662, 0.6665, 0.0554], ["Ga", 0.8334, 0.0008, 0.0549], ["Ga", 0.6669, 0.1662, 0.0547], ["Ga", 0.834, 0.4987, 0.0553], ["Ga", 0.0013, 0.834, 0.0551], ["Ga", 0.0003, 0.3334, 0.0547], ["N", 0.0, 0.5, 0.0685], ["N", 0.1667, 0.8333, 0.0685], ["N", 0.0, 0.0, 0.0685], ["N", 0.1667, 0.3333, 0.0685], ["N", 0.3333, 0.6667, 0.0685], ["N", 0.3333, 0.1667, 0.0685], ["N", 0.5, 0.5, 0.0685], ["N", 0.6667, 0.8333, 0.0685], ["N", 0.5, 0.0, 0.0685], ["N", 0.6667, 0.3333, 0.0685], ["N", 0.8333, 0.6667, 0.0685], ["N", 0.8333, 0.1667, 0.0685], ["Ga", 0.0, 0.5, 0.1099], ["Ga", 0.1667, 0.8333, 0.1099], ["Ga", 0.0, 0.0, 0.1099], ["Ga", 0.1667, 0.3333, 0.1099], ["Ga", 0.3333, 0.6667, 0.1099], ["Ga", 0.3333, 0.1667, 0.1099], ["Ga", 0.5, 0.5, 0.1099], ["Ga", 0.6667, 0.8333, 0.1099], ["Ga", 0.5, 0.0, 0.1099], ["Ga", 0.6667, 0.3333, 0.1099], ["Ga", 0.8333, 0.6667, 0.1099], ["Ga", 0.8333, 0.1667, 0.1099], ["N", 0.1667, 0.6667, 0.1235], ["N", 0.3333, 1.0, 0.1235], ["N", 0.1667, 0.1667, 0.1235], ["N", 0.3333, 0.5, 0.1235], ["N", 0.5, 0.8333, 0.1235], ["N", 0.5, 0.3333, 0.1235], ["N", 0.6667, 0.6667, 0.1235], ["N", 0.8333, 1.0, 0.1235], ["N", 0.6667, 0.1667, 0.1235], ["N", 0.8333, 0.5, 0.1235], ["N", 0.0, 0.8333, 0.1235], ["N", 1.0, 0.3333, 0.1235], ["Ga", 0.1667, 0.6667, 0.1649], ["Ga", 0.3333, 1.0, 0.1649], ["Ga", 0.1667, 0.1667, 0.1649], ["Ga", 0.3333, 0.5, 0.1649], ["Ga", 0.5, 0.8333, 0.1649], ["Ga", 0.5, 0.3333, 0.1649], ["Ga", 0.6667, 0.6667, 0.1649], ["Ga", 0.8333, 1.0, 0.1649], ["Ga", 0.6667, 0.1667, 0.1649], ["Ga", 0.8333, 0.5, 0.1649], ["Ga", 0.0, 0.8333, 0.1649], ["Ga", 1.0, 0.3333, 0.1649], ["N", 0.0, 0.5, 0.1785], ["N", 0.1667, 0.8333, 0.1785], ["N", 0.0, 0.0, 0.1785], ["N", 0.1667, 0.3333, 0.1785], ["N", 0.3333, 0.6667, 0.1785], ["N", 0.3333, 0.1667, 0.1785], ["N", 0.5, 0.5, 0.1785], ["N", 0.6667, 0.8333, 0.1785], ["N", 0.5, 0.0, 0.1785], ["N", 0.6667, 0.3333, 0.1785], ["N", 0.8333, 0.6667, 0.1785], ["N", 0.8333, 0.1667, 0.1785], ["Ga", 0.0, 0.5, 0.2199], ["Ga", 0.1667, 0.8333, 0.2199], ["Ga", 0.0, 0.0, 0.2199], ["Ga", 0.1667, 0.3333, 0.2199], ["Ga", 0.3333, 0.6667, 0.2199], ["Ga", 0.3333, 0.1667, 0.2199], ["Ga", 0.5, 0.5, 0.2199], ["Ga", 0.6667, 0.8333, 0.2199], ["Ga", 0.5, 0.0, 0.2199], ["Ga", 0.6667, 0.3333, 0.2199], ["Ga", 0.8333, 0.6667, 0.2199], ["Ga", 0.8333, 0.1667, 0.2199], ["N", 0.1667, 0.6667, 0.2334], ["N", 0.3333, 1.0, 0.2334], ["N", 0.1667, 0.1667, 0.2334], ["N", 0.3333, 0.5, 0.2334], ["N", 0.5, 0.8333, 0.2334], ["N", 0.5, 0.3333, 0.2334], ["N", 0.6667, 0.6667, 0.2334], ["N", 0.8333, 1.0, 0.2334], ["N", 0.6667, 0.1667, 0.2334], ["N", 0.8333, 0.5, 0.2334], ["N", 0.0, 0.8333, 0.2334], ["N", 1.0, 0.3333, 0.2334], ["H", 0.3333, 1.0, 0.255], ["H", 0.1667, 0.1667, 0.255], ["H", 0.3333, 0.5, 0.255], ["H", 0.5, 0.8333, 0.255], ["H", 0.6667, 0.6667, 0.255], ["H", 0.6667, 0.1667, 0.255], ["H", 0.8333, 0.5, 0.255], ["H", 0.0, 0.8333, 0.255], ["H", 1.0, 0.3333, 0.255], ["O", 0.9352, 0.5212, 0.7506], ["O", 0.5015, 0.0199, 0.6333], ["O", 0.6157, 0.6304, 0.9058], ["Sc", 0.6947, 0.5308, 0.8219], ["O", 0.8292, 0.7286, 0.744], ["Sc", 0.5368, 0.9835, 0.7774], ["O", 0.0857, 0.9473, 0.8872], ["O", 0.006, 0.351, 0.9143], ["Sc", 0.5054, 0.1684, 0.9379], ["O", 0.3557, 0.4971, 0.6776], ["O", 0.9067, 0.2703, 0.7407], ["O", 0.4516, 0.2916, 0.9072], ["Sc", 0.0784, 0.9273, 0.9352], ["O", 0.8518, 0.1884, 0.96], ["Sc", 0.0101, 0.6715, 0.6607], ["O", 0.7231, 0.0975, 0.7971], ["Sc", 0.5076, 0.725, 0.8882], ["O", 0.6794, 0.1958, 0.9091], ["Sc", 0.8853, 0.8584, 0.7096], ["O", 0.7186, 0.3919, 0.7901], ["Sc", 0.0297, 0.4652, 0.7199], ["O", 0.9322, 0.0098, 0.845], ["O", 0.5084, 0.8724, 0.9108], ["O", 0.6656, 0.3296, 0.634], ["O", 0.1694, 0.3378, 0.6333], ["O", 0.4795, 0.0006, 0.9607], ["O", 0.7688, 0.9258, 0.7393], ["Sc", 0.3978, 0.686, 0.7265], ["O", 0.0041, 0.8269, 0.6815], ["O", 0.6807, 0.8161, 0.9617], ["O", 0.3656, 0.0908, 0.8578], ["O", 0.2132, 0.5279, 0.7314], ["O", 0.0097, 0.5015, 0.6331], ["Sc", 0.9183, 0.8407, 0.8179], ["Sc", 0.2398, 0.1211, 0.7133], ["Sc", 0.6131, 0.4576, 0.8858], ["O", 0.1145, 0.3792, 0.8525], ["O", 0.3889, 0.2143, 0.7989], ["O", 0.5208, 0.5161, 0.9592], ["Sc", 0.3485, 0.3429, 0.9387], ["O", 0.0137, 0.0187, 0.6323], ["Ta", 0.3162, 0.0518, 0.8192], ["O", 0.8089, 0.7099, 0.8508], ["O", 0.1276, 0.9512, 0.8139], ["O", 0.8182, 0.4875, 0.6769], ["Sc", 0.9154, 0.1048, 0.7276], ["Sc", 0.5226, 0.3091, 0.7667], ["O", 0.7886, 0.4599, 0.9055], ["Sc", 0.5129, 0.4586, 0.7135], ["Ta", 0.1628, 0.5141, 0.9335], ["Sc", 0.9864, 0.1513, 0.6582], ["O", 0.0034, 0.0126, 0.9624], ["O", 0.5094, 0.3425, 0.6759], ["Sc", 0.4702, 0.139, 0.6569], ["Sc", 0.6573, 0.7566, 0.7636], ["O", 0.8478, 0.1819, 0.6328], ["O", 0.4931, 0.8056, 0.7607], ["Sc", 0.0047, 0.1852, 0.8685], ["Ta", 0.7046, 0.6826, 0.9434], ["O", 0.3624, 0.6364, 0.8596], ["Sc", 0.1481, 0.9839, 0.656], ["Ta", 0.5084, 0.6829, 0.6594], ["O", 0.3727, 0.2069, 0.9626], ["Ta", 0.2635, 0.1077, 0.8894], ["Ta", 0.6773, 0.5006, 0.6562], ["Sc", 0.8534, 0.3403, 0.6536], ["O", 0.3012, 0.4728, 0.9074], ["O", 0.3806, 0.2828, 0.7349], ["O", 0.1941, 0.663, 0.9121], ["O", 0.6397, 0.8034, 0.633], ["O", 0.117, 0.6113, 0.6848], ["O", 0.0507, 0.0253, 0.7295], ["O", 0.4876, 0.7817, 0.6875], ["O", 0.3096, 0.6579, 0.9594], ["O", 0.6874, 0.3941, 0.8528], ["Sc", 0.7815, 0.2682, 0.7714], ["O", 0.8132, 0.6334, 0.9649], ["O", 0.3301, 0.1609, 0.6322], ["O", 0.3466, 0.6474, 0.6346], ["O", 0.1794, 0.3517, 0.9593], ["O", 0.7537, 0.8533, 0.8024], ["O", 0.2179, 0.2325, 0.8685], ["O", 0.1423, 0.8246, 0.6332], ["O", 0.821, 0.6341, 0.6318], ["O", 0.1643, 0.8409, 0.9594], ["O", 0.8052, 0.1626, 0.8611], ["O", 0.8779, 0.0218, 0.6885], ["Ta", 0.8061, 0.5702, 0.7632], ["O", 0.6197, 0.5511, 0.784], ["Sc", 0.8605, 0.8573, 0.8806], ["Sc", 0.3292, 0.3295, 0.6539], ["O", 0.9943, 0.3317, 0.68], ["O", 0.6743, 0.8755, 0.8685], ["O", 0.3209, 0.0093, 0.9163], ["O", 0.3137, 0.0374, 0.6845], ["O", 0.8807, 0.6599, 0.7999], ["Sc", 0.7515, 0.9907, 0.8298], ["Sc", 0.3359, 0.8423, 0.9354], ["Sc", 0.8309, 0.3544, 0.9379], ["O", 0.4785, 0.4691, 0.8561], ["O", 0.6449, 0.6274, 0.6792], ["O", 0.5812, 0.1608, 0.7579], ["O", 0.6679, 0.3142, 0.9618], ["O", 0.1756, 0.178, 0.6781], ["O", 0.5256, 0.6172, 0.7332], ["Sc", 0.7002, 0.0334, 0.8975], ["O", 0.5134, 0.4952, 0.6318], ["O", 0.8733, 0.8005, 0.9212], ["Ta", 0.2984, 0.448, 0.8661], ["O", 0.1774, 0.157, 0.9222], ["Sc", 0.7973, 0.338, 0.8753], ["Sc", 0.1762, 0.5035, 0.6604], ["Sc", 0.9998, 0.1683, 0.9391], ["O", 0.0156, 0.4963, 0.9598], ["O", 0.8941, 0.0573, 0.9036], ["O", 0.659, 0.4449, 0.736], ["O", 0.3938, 0.9492, 0.806]]}, "structure_after_r2scan": {"lattice_angstrom": [[9.567, 5.524, 0.0], [-9.567, 5.524, 0.0], [0.0, 0.0, 47.245]], "sites_fractional": [["Ga", 0.0042, 0.5016, 0.5933], ["Ga", 0.1674, 0.8338, 0.5947], ["Ga", 0.0018, 0.0018, 0.5938], ["Ga", 0.1679, 0.3346, 0.5936], ["Ga", 0.339, 0.6686, 0.5947], ["Ga", 0.3338, 0.1651, 0.5926], ["Ga", 0.5043, 0.5019, 0.592], ["Ga", 0.6677, 0.8337, 0.5942], ["Ga", 0.5013, 0.0014, 0.5956], ["Ga", 0.6678, 0.3313, 0.5934], ["Ga", 0.8356, 0.6675, 0.5926], ["Ga", 0.8344, 0.1672, 0.5939], ["N", 0.1715, 0.6686, 0.5812], ["N", 0.3332, 0.9985, 0.5803], ["N", 0.169, 0.169, 0.5799], ["N", 0.3361, 0.5012, 0.5803], ["N", 0.5017, 0.8355, 0.5809], ["N", 0.5023, 0.3328, 0.58], ["N", 0.6699, 0.6688, 0.5797], ["N", 0.8338, 0.0002, 0.5808], ["N", 0.6684, 0.1667, 0.5803], ["N", 0.8356, 0.499, 0.5802], ["N", 0.001, 0.8344, 0.5803], ["N", 0.0022, 0.3345, 0.58], ["Ga", 0.1678, 0.6674, 0.5394], ["Ga", 0.3335, 0.9994, 0.5392], ["Ga", 0.1669, 0.1672, 0.5388], ["Ga", 0.3333, 0.5003, 0.539], ["Ga", 0.5001, 0.834, 0.5395], ["Ga", 0.5004, 0.333, 0.5387], ["Ga", 0.6674, 0.6675, 0.5386], ["Ga", 0.8333, 1.0, 0.5393], ["Ga", 0.6666, 0.1662, 0.5392], ["Ga", 0.8335, 0.4996, 0.5389], ["Ga", 0.0005, 0.8339, 0.539], ["Ga", 0.0002, 0.3333, 0.5389], ["N", 0.0, 0.5, 0.5254], ["N", 0.1667, 0.8333, 0.5254], ["N", 0.0, 0.0, 0.5254], ["N", 0.1667, 0.3333, 0.5254], ["N", 0.3333, 0.6667, 0.5254], ["N", 0.3333, 0.1667, 0.5254], ["N", 0.5, 0.5, 0.5254], ["N", 0.6667, 0.8333, 0.5254], ["N", 0.5, 0.0, 0.5254], ["N", 0.6667, 0.3333, 0.5254], ["N", 0.8333, 0.6667, 0.5254], ["N", 0.8333, 0.1667, 0.5254], ["Ga", 0.0, 0.5, 0.4839], ["Ga", 0.1667, 0.8333, 0.4839], ["Ga", 0.0, 0.0, 0.4839], ["Ga", 0.1667, 0.3333, 0.4839], ["Ga", 0.3333, 0.6667, 0.4839], ["Ga", 0.3333, 0.1667, 0.4839], ["Ga", 0.5, 0.5, 0.4839], ["Ga", 0.6667, 0.8333, 0.4839], ["Ga", 0.5, 0.0, 0.4839], ["Ga", 0.6667, 0.3333, 0.4839], ["Ga", 0.8333, 0.6667, 0.4839], ["Ga", 0.8333, 0.1667, 0.4839], ["N", 0.1667, 0.6667, 0.4704], ["N", 0.3333, 1.0, 0.4704], ["N", 0.1667, 0.1667, 0.4704], ["N", 0.3333, 0.5, 0.4704], ["N", 0.5, 0.8333, 0.4704], ["N", 0.5, 0.3333, 0.4704], ["N", 0.6667, 0.6667, 0.4704], ["N", 0.8333, 1.0, 0.4704], ["N", 0.6667, 0.1667, 0.4704], ["N", 0.8333, 0.5, 0.4704], ["N", 0.0, 0.8333, 0.4704], ["N", 1.0, 0.3333, 0.4704], ["Ga", 0.1667, 0.6667, 0.429], ["Ga", 0.3333, 1.0, 0.429], ["Ga", 0.1667, 0.1667, 0.429], ["Ga", 0.3333, 0.5, 0.429], ["Ga", 0.5, 0.8333, 0.429], ["Ga", 0.5, 0.3333, 0.429], ["Ga", 0.6667, 0.6667, 0.429], ["Ga", 0.8333, 1.0, 0.429], ["Ga", 0.6667, 0.1667, 0.429], ["Ga", 0.8333, 0.5, 0.429], ["Ga", 0.0, 0.8333, 0.429], ["Ga", 1.0, 0.3333, 0.429], ["N", 0.0, 0.5, 0.4154], ["N", 0.1667, 0.8333, 0.4154], ["N", 0.0, 0.0, 0.4154], ["N", 0.1667, 0.3333, 0.4154], ["N", 0.3333, 0.6667, 0.4154], ["N", 0.3333, 0.1667, 0.4154], ["N", 0.5, 0.5, 0.4154], ["N", 0.6667, 0.8333, 0.4154], ["N", 0.5, 0.0, 0.4154], ["N", 0.6667, 0.3333, 0.4154], ["N", 0.8333, 0.6667, 0.4154], ["N", 0.8333, 0.1667, 0.4154], ["Ga", 0.0, 0.5, 0.374], ["Ga", 0.1667, 0.8333, 0.374], ["Ga", 0.0, 0.0, 0.374], ["Ga", 0.1667, 0.3333, 0.374], ["Ga", 0.3333, 0.6667, 0.374], ["Ga", 0.3333, 0.1667, 0.374], ["Ga", 0.5, 0.5, 0.374], ["Ga", 0.6667, 0.8333, 0.374], ["Ga", 0.5, 0.0, 0.374], ["Ga", 0.6667, 0.3333, 0.374], ["Ga", 0.8333, 0.6667, 0.374], ["Ga", 0.8333, 0.1667, 0.374], ["N", 0.1667, 0.6667, 0.3604], ["N", 0.3333, 1.0, 0.3604], ["N", 0.1667, 0.1667, 0.3604], ["N", 0.3333, 0.5, 0.3604], ["N", 0.5, 0.8333, 0.3604], ["N", 0.5, 0.3333, 0.3604], ["N", 0.6667, 0.6667, 0.3604], ["N", 0.8333, 1.0, 0.3604], ["N", 0.6667, 0.1667, 0.3604], ["N", 0.8333, 0.5, 0.3604], ["N", 0.0, 0.8333, 0.3604], ["N", 1.0, 0.3333, 0.3604], ["H", 0.3333, 1.0, 0.3388], ["H", 0.1667, 0.1667, 0.3388], ["H", 0.3333, 0.5, 0.3388], ["H", 0.5, 0.8333, 0.3388], ["H", 0.6667, 0.6667, 0.3388], ["H", 0.6667, 0.1667, 0.3388], ["H", 0.8333, 0.5, 0.3388], ["H", 0.0, 0.8333, 0.3388], ["H", 1.0, 0.3333, 0.3388], ["Ga", 0.9997, 0.5002, 0.0005], ["Ga", 0.1641, 0.8343, 0.9986], ["Ga", 0.9974, 0.9998, 0.0012], ["Ga", 0.165, 0.3346, 0.0001], ["Ga", 0.3298, 0.6651, 0.9988], ["Ga", 0.3341, 0.1692, 0.0006], ["Ga", 0.5021, 0.5013, 0.9993], ["Ga", 0.667, 0.8337, 0.0007], ["Ga", 0.4959, 0.9998, 0.9987], ["Ga", 0.6632, 0.3308, 0.0005], ["Ga", 0.8318, 0.6621, 0.003], ["Ga", 0.8295, 0.1669, 0.9996], ["N", 0.1655, 0.6683, 0.0131], ["N", 0.3302, 0.0002, 0.0134], ["N", 0.1662, 0.1686, 0.0136], ["N", 0.3341, 0.501, 0.0127], ["N", 0.4975, 0.8322, 0.0121], ["N", 0.501, 0.3368, 0.0141], ["N", 0.6651, 0.6665, 0.0145], ["N", 0.8309, 0.0012, 0.0138], ["N", 0.6625, 0.163, 0.0136], ["N", 0.8324, 0.4949, 0.0144], ["N", 0.9982, 0.8326, 0.0137], ["N", 0.9991, 0.3332, 0.0137], ["Ga", 0.1666, 0.6673, 0.0545], ["Ga", 0.333, 0.9999, 0.0545], ["Ga", 0.1671, 0.1674, 0.0549], ["Ga", 0.3338, 0.5003, 0.0544], ["Ga", 0.4994, 0.8334, 0.0542], ["Ga", 0.5004, 0.3342, 0.055], ["Ga", 0.6658, 0.6663, 0.0553], ["Ga", 0.8329, 0.0005, 0.0549], ["Ga", 0.666, 0.1657, 0.0547], ["Ga", 0.8332, 0.4985, 0.0554], ["Ga", 0.0007, 0.8336, 0.055], ["Ga", 0.9998, 0.3331, 0.0548], ["N", 0.0, 0.5, 0.0685], ["N", 0.1667, 0.8333, 0.0685], ["N", 0.0, 0.0, 0.0685], ["N", 0.1667, 0.3333, 0.0685], ["N", 0.3333, 0.6667, 0.0685], ["N", 0.3333, 0.1667, 0.0685], ["N", 0.5, 0.5, 0.0685], ["N", 0.6667, 0.8333, 0.0685], ["N", 0.5, 0.0, 0.0685], ["N", 0.6667, 0.3333, 0.0685], ["N", 0.8333, 0.6667, 0.0685], ["N", 0.8333, 0.1667, 0.0685], ["Ga", 0.0, 0.5, 0.1099], ["Ga", 0.1667, 0.8333, 0.1099], ["Ga", 0.0, 0.0, 0.1099], ["Ga", 0.1667, 0.3333, 0.1099], ["Ga", 0.3333, 0.6667, 0.1099], ["Ga", 0.3333, 0.1667, 0.1099], ["Ga", 0.5, 0.5, 0.1099], ["Ga", 0.6667, 0.8333, 0.1099], ["Ga", 0.5, 0.0, 0.1099], ["Ga", 0.6667, 0.3333, 0.1099], ["Ga", 0.8333, 0.6667, 0.1099], ["Ga", 0.8333, 0.1667, 0.1099], ["N", 0.1667, 0.6667, 0.1235], ["N", 0.3333, 1.0, 0.1235], ["N", 0.1667, 0.1667, 0.1235], ["N", 0.3333, 0.5, 0.1235], ["N", 0.5, 0.8333, 0.1235], ["N", 0.5, 0.3333, 0.1235], ["N", 0.6667, 0.6667, 0.1235], ["N", 0.8333, 1.0, 0.1235], ["N", 0.6667, 0.1667, 0.1235], ["N", 0.8333, 0.5, 0.1235], ["N", 0.0, 0.8333, 0.1235], ["N", 1.0, 0.3333, 0.1235], ["Ga", 0.1667, 0.6667, 0.1649], ["Ga", 0.3333, 1.0, 0.1649], ["Ga", 0.1667, 0.1667, 0.1649], ["Ga", 0.3333, 0.5, 0.1649], ["Ga", 0.5, 0.8333, 0.1649], ["Ga", 0.5, 0.3333, 0.1649], ["Ga", 0.6667, 0.6667, 0.1649], ["Ga", 0.8333, 1.0, 0.1649], ["Ga", 0.6667, 0.1667, 0.1649], ["Ga", 0.8333, 0.5, 0.1649], ["Ga", 0.0, 0.8333, 0.1649], ["Ga", 1.0, 0.3333, 0.1649], ["N", 0.0, 0.5, 0.1785], ["N", 0.1667, 0.8333, 0.1785], ["N", 0.0, 0.0, 0.1785], ["N", 0.1667, 0.3333, 0.1785], ["N", 0.3333, 0.6667, 0.1785], ["N", 0.3333, 0.1667, 0.1785], ["N", 0.5, 0.5, 0.1785], ["N", 0.6667, 0.8333, 0.1785], ["N", 0.5, 0.0, 0.1785], ["N", 0.6667, 0.3333, 0.1785], ["N", 0.8333, 0.6667, 0.1785], ["N", 0.8333, 0.1667, 0.1785], ["Ga", 0.0, 0.5, 0.2199], ["Ga", 0.1667, 0.8333, 0.2199], ["Ga", 0.0, 0.0, 0.2199], ["Ga", 0.1667, 0.3333, 0.2199], ["Ga", 0.3333, 0.6667, 0.2199], ["Ga", 0.3333, 0.1667, 0.2199], ["Ga", 0.5, 0.5, 0.2199], ["Ga", 0.6667, 0.8333, 0.2199], ["Ga", 0.5, 0.0, 0.2199], ["Ga", 0.6667, 0.3333, 0.2199], ["Ga", 0.8333, 0.6667, 0.2199], ["Ga", 0.8333, 0.1667, 0.2199], ["N", 0.1667, 0.6667, 0.2334], ["N", 0.3333, 1.0, 0.2334], ["N", 0.1667, 0.1667, 0.2334], ["N", 0.3333, 0.5, 0.2334], ["N", 0.5, 0.8333, 0.2334], ["N", 0.5, 0.3333, 0.2334], ["N", 0.6667, 0.6667, 0.2334], ["N", 0.8333, 1.0, 0.2334], ["N", 0.6667, 0.1667, 0.2334], ["N", 0.8333, 0.5, 0.2334], ["N", 0.0, 0.8333, 0.2334], ["N", 1.0, 0.3333, 0.2334], ["H", 0.3333, 1.0, 0.255], ["H", 0.1667, 0.1667, 0.255], ["H", 0.3333, 0.5, 0.255], ["H", 0.5, 0.8333, 0.255], ["H", 0.6667, 0.6667, 0.255], ["H", 0.6667, 0.1667, 0.255], ["H", 0.8333, 0.5, 0.255], ["H", 0.0, 0.8333, 0.255], ["H", 1.0, 0.3333, 0.255], ["O", 0.9712, 0.5873, 0.7429], ["O", 0.5014, 0.0251, 0.6332], ["O", 0.616, 0.6291, 0.9054], ["Sc", 0.7251, 0.5368, 0.8195], ["O", 0.8225, 0.7446, 0.7437], ["Sc", 0.5136, 0.9856, 0.7773], ["O", 0.0731, 0.9476, 0.8865], ["O", 0.99, 0.3426, 0.9158], ["Sc", 0.491, 0.1626, 0.9375], ["O", 0.3601, 0.5051, 0.6771], ["O", 0.91, 0.2897, 0.7418], ["O", 0.4371, 0.2854, 0.9071], ["Sc", 0.0731, 0.9251, 0.9349], ["O", 0.839, 0.1812, 0.9608], ["Sc", 0.0137, 0.6792, 0.6612], ["O", 0.6947, 0.0839, 0.7989], ["Sc", 0.4939, 0.7041, 0.8855], ["O", 0.662, 0.1818, 0.9099], ["Sc", 0.8981, 0.8788, 0.7101], ["O", 0.7579, 0.4118, 0.7871], ["Sc", 0.0376, 0.4799, 0.7195], ["O", 0.9148, 0.002, 0.8455], ["O", 0.4897, 0.8491, 0.9099], ["O", 0.669, 0.3346, 0.6339], ["O", 0.1723, 0.3423, 0.6331], ["O", 0.4684, 0.9941, 0.9601], ["O", 0.7817, 0.9566, 0.74], ["Sc", 0.3991, 0.6932, 0.7255], ["O", 0.0093, 0.8364, 0.6819], ["O", 0.6777, 0.8137, 0.9616], ["O", 0.3502, 0.0942, 0.8568], ["O", 0.2183, 0.532, 0.7313], ["O", 0.0125, 0.5061, 0.6332], ["Sc", 0.9167, 0.8525, 0.8166], ["Sc", 0.2503, 0.1368, 0.7135], ["Sc", 0.5956, 0.4512, 0.8846], ["O", 0.075, 0.3696, 0.8558], ["O", 0.4023, 0.2351, 0.7994], ["O", 0.5123, 0.513, 0.959], ["Sc", 0.3354, 0.3396, 0.9388], ["O", 0.0179, 0.0241, 0.6321], ["Ta", 0.3062, 0.0682, 0.8177], ["O", 0.8115, 0.7094, 0.8489], ["O", 0.1202, 0.9896, 0.8105], ["O", 0.8228, 0.4944, 0.6765], ["Sc", 0.9262, 0.1298, 0.7258], ["Sc", 0.5352, 0.332, 0.7671], ["O", 0.7683, 0.445, 0.9054], ["Sc", 0.5241, 0.4738, 0.7134], ["Ta", 0.1469, 0.5094, 0.9346], ["Sc", 0.9911, 0.1581, 0.6574], ["O", 0.9979, 0.0097, 0.9626], ["O", 0.5131, 0.3495, 0.6759], ["Sc", 0.4747, 0.146, 0.6572], ["Sc", 0.6643, 0.7827, 0.7619], ["O", 0.8517, 0.1894, 0.6326], ["O", 0.4933, 0.8198, 0.7588], ["Sc", 0.9817, 0.1719, 0.8697], ["Ta", 0.699, 0.6786, 0.9433], ["O", 0.329, 0.6305, 0.8602], ["Sc", 0.1526, 0.9908, 0.6563], ["Ta", 0.5138, 0.6897, 0.6589], ["O", 0.358, 0.2018, 0.9624], ["Ta", 0.2506, 0.1087, 0.8889], ["Ta", 0.6806, 0.5056, 0.6558], ["Sc", 0.8575, 0.3464, 0.654], ["O", 0.2809, 0.4701, 0.9088], ["O", 0.3933, 0.2993, 0.7349], ["O", 0.1716, 0.6558, 0.9134], ["O", 0.6446, 0.8098, 0.6326], ["O", 0.126, 0.6208, 0.684], ["O", 0.0603, 0.0474, 0.7292], ["O", 0.4944, 0.7899, 0.6868], ["O", 0.297, 0.6528, 0.9597], ["O", 0.6763, 0.3913, 0.8519], ["Sc", 0.7737, 0.2541, 0.7728], ["O", 0.8046, 0.626, 0.9649], ["O", 0.3336, 0.167, 0.6323], ["O", 0.35, 0.6522, 0.6342], ["O", 0.1677, 0.3466, 0.9599], ["O", 0.748, 0.8546, 0.8017], ["O", 0.1993, 0.2314, 0.8679], ["O", 0.1445, 0.8309, 0.6333], ["O", 0.8242, 0.6395, 0.6316], ["O", 0.1571, 0.8387, 0.9596], ["O", 0.78, 0.1452, 0.8619], ["O", 0.8831, 0.0314, 0.688], ["Ta", 0.8242, 0.5897, 0.7601], ["O", 0.6252, 0.5394, 0.7848], ["Sc", 0.8494, 0.8463, 0.8803], ["Sc", 0.3337, 0.3362, 0.654], ["O", 0.9977, 0.3369, 0.6803], ["O", 0.6593, 0.8608, 0.8678], ["O", 0.3051, 0.0039, 0.9157], ["O", 0.319, 0.0475, 0.6849], ["O", 0.8969, 0.6809, 0.7969], ["Sc", 0.7316, 0.9796, 0.8306], ["Sc", 0.3248, 0.8354, 0.9344], ["Sc", 0.8161, 0.3452, 0.9382], ["O", 0.4526, 0.4797, 0.8623], ["O", 0.6483, 0.6334, 0.6786], ["O", 0.5783, 0.1688, 0.7584], ["O", 0.6535, 0.3063, 0.962], ["O", 0.1801, 0.1865, 0.6779], ["O", 0.5316, 0.6305, 0.7334], ["Sc", 0.6779, 0.0158, 0.8981], ["O", 0.5173, 0.5002, 0.6315], ["O", 0.8691, 0.7958, 0.9215], ["Ta", 0.2632, 0.444, 0.8678], ["O", 0.1643, 0.1572, 0.9215], ["Sc", 0.7771, 0.3241, 0.8754], ["Sc", 0.1813, 0.5102, 0.66], ["Sc", 0.9854, 0.1615, 0.9395], ["O", 0.9986, 0.4887, 0.9608], ["O", 0.8741, 0.0458, 0.9045], ["O", 0.6728, 0.4593, 0.7349], ["O", 0.363, 0.9492, 0.804]]}, "definitions": "The barrier for holes is the channel's valence edge less the insulator's, and that for electrons is the insulator's conduction edge less the channel's. By our own rule, the glass's valence edge passes over one filled level for every 20 anions, which in oxides usually puts it 0.2 to 0.7 eV under the highest, and with nitrogen can put it further. Its conduction edge passes over up to as many empty levels that are spread over fewer than ten atoms.", "run_times": ["r²SCAN and HSE06 on the channel's crystal (4 atoms): 11 s on 16 vCPUs (Intel Xeon).", "melt, quench and vibrations of the glass with PET-MAD, 6 runs (108 atoms): 968 to 3,310 s each on 4 vCPUs (AMD EPYC, Intel Xeon).", "r²SCAN relaxation of the glass in the DFT code, 6 runs (108 atoms): 245 to 1,300 s each on 16 vCPUs (AMD EPYC, Intel Xeon).", "levels of the glass in the DFT code, once with HSE06 and twice with dielectric-dependent PBE0, 6 runs (108 atoms): 256 to 630 s each on 16 vCPUs (AMD EPYC, Intel Xeon).", "melt and quench of the insulator on the channel with PET-MAD, 10 runs (285 atoms): 604 to 3,430 s each on 16 vCPUs (AMD EPYC, Intel Xeon).", "r²SCAN relaxation of the stack in the DFT code, 10 runs (375 atoms): 436 to 1,107 s each on 16 vCPUs (AMD EPYC, Intel Xeon)."]}